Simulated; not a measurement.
{"formula": "YFeTeO6", "space_group": "P-31c", "property": "effective masses", "method": {"name": "r²SCAN+U without spin–orbit coupling or phonons, as the bare bands' conductivity masses, averaged over each edge's carriers at 300 K", "program": "The DFT code and BoltzTraP2 26.3.1"}, "notes": ["A carrier's mass is the harmonic mean over directions.", "The distance to the next band is the least at one k-point, among the states within 0.1 eV of the edge.", "The masses are averaged over magnetic domains.", "The moments are held in their order, which a real crystal may have lost at 300 K. Another order, even of nearly the same energy, can halve or double a heavy mass.", "Values are capped at 50 mₑ. A heavier mass is only rough, and the interpolation's noise can make it far too light.", "These masses can depend strongly on the U, and with the same U two codes differed by a quarter in one of our tests. Real carriers in such a crystal may hop as small polarons, which are left out.", "The remaining notes are on the crystal's structure and ground state.", "In our tests on oxides, the gap in r²SCAN with a U missed measured ones by 0.5 eV on average, and was about as often too wide as too narrow.", "r²SCAN+U can choose the wrong magnetic order, or give one to a crystal that really has none."], "caution": "Some of these results are doubtful; see the notes after them.", "values": {"electron_mass_mₑ": 18, "electron_masses_by_direction_mₑ": {"in the ab plane": 13, "along c": "over 50"}, "electron_density_of_states_mass_mₑ": 14, "effective_density_of_conduction_states_at_300_K_per_cm3": 1.3e+21, "distance_to_the_next_conduction_band_of_its_spin_eV": 0.0, "hole_mass_mₑ": 8.7, "hole_masses_by_direction_mₑ": {"in the ab plane": 7.0, "along c": 17}, "hole_density_of_states_mass_mₑ": 13, "effective_density_of_valence_states_at_300_K_per_cm3": 1.1e+21, "distance_to_the_next_valence_band_of_its_spin_eV": 0.0}, "structure": {"cell": {"a": 5.164, "c": 9.707}, "sites": [["Y", "2b", 0, 0, 0], ["Fe", "2c", "1/3", "2/3", 0.25], ["Te", "2d", "2/3", "1/3", 0.25], ["O", "12i", 0.0146, 0.3679, 0.6393]], "relaxed_in": "r²SCAN+U (U = 2.5 eV on Fe)", "starting_structure": "a guess, made by putting other elements into another crystal's structure, and relaxing or resizing it with learned potentials"}, "ground_state": {"method": "r²SCAN+U", "program": "dft", "energy_above_hull_meV_per_atom": 0, "magnetic_order": "antiferromagnetic"}, "notes_on_the_results": {"notes": ["Electrons: 13.3 mₑ in the ab plane and 82 along c, with a harmonic mean of 18.5. Their density-of-states mass, with all bands and valleys, is 14.2 mₑ. At the edge's own wavevector, the next band of its spin lies 0.02 eV higher. Among the states within 0.1 eV of the edge, that vertical distance falls to zero.", "The magnetic cell is twice as large as the crystal's primitive cell. That folds the bands, so the next band can be the same one, brought from another wavevector."], "on_the_method": {"known_error": "We have no test on magnets or on bands as narrow as its electrons' and holes', whose masses depend strongly on the functional and the U, and whose real carriers often hop as small polarons."}}, "run_times": {"this_property": ["r²SCAN+U single point with band energies, 6 runs (36 atoms, 128 k-points, spin-polarised): from 44 s (bands at 1 k-point) to 2.7 min (bands at 320 k-points) on 16 vCPUs (AMD EPYC), summing to 11 min.", "BoltzTraP2, band interpolation and Boltzmann transport (36 atoms, 20 bands, 301 irreducible k-points): 8 s on 4 vCPUs (Intel Xeon).", "Together these used 2.8 vCPU-hours."]}}